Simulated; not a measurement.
{"formula": "SrYCuSeS2", "space_group": "Cmcm", "property": "refractive index and optical absorption", "method": {"name": "r²SCAN by independent particles, moved to HSE06's gap, without excitons, local fields, phonons or spin–orbit coupling", "program": "dft", "known_error": "In our tests on 54 crystals with direct gaps over 1.2 eV, it missed the refractive index measured below the gap by 3% on average, while Abbe numbers were about a quarter too high, and absorption near the edge was often only half the measured."}, "notes": ["The onsets share the error of HSE06's gap. In our tests on 80 compounds of Cu or Ag, HSE06 missed the measured gap by 0.35 eV on average, and was usually too narrow.", "Coordinates of k are in the reciprocal axes of the conventional cell.", "The remaining notes are on the crystal's structure and ground state.", "r²SCAN puts Cu's and Ag's filled d levels too high, so such a compound's gap is typically 0.6 to 1.1 eV too narrow, and can close."], "structure": {"cell": {"a": 3.974, "b": 13.28, "c": 10.52}, "sites": [["Sr", "4c", 0, 0.2379, 0.25], ["Y", "4a", 0, 0, 0], ["Cu", "4c", 0, 0.5276, 0.25], ["Se", "4c", 0, 0.9156, 0.25], ["S", "8f", 0, 0.3689, 0.5734]], "relaxed_in": "r²SCAN", "starting_structure": "a calculated one from the Open Quantum Materials Database"}, "values": {"refractive_index_at_long_wavelengths": 2.42, "electronic_permittivity": 5.88, "refractive_index_at_589_nm": 2.58, "refractive_index_at_589_nm_by_polarisation": {"along a": 2.6, "along b": 2.51, "along c": 2.62}, "birefringence_at_long_wavelengths": 0.085, "birefringence_at_589_nm": 0.106, "abbe_number": null, "onset_of_direct_absorption_at_1_per_μm_eV": 2.85, "onset_above_band_gap_eV": 0.73, "onset_of_direct_absorption_at_10_per_μm_eV": 3.86, "direct_absorption_at_589_nm_per_μm": 0, "efficiency_of_an_ideal_solar_cell_0.5_μm_thick_by_direct_absorption_percent": 6.5}, "ground_state": {"method": "r²SCAN", "program": "dft", "energy_above_hull_meV_per_atom": 16, "magnetic_order": "none"}, "notes_on_the_results": {"notes": ["Every transition is moved up by 0.68 eV, which makes the least direct gap 2.27 eV, as in HSE06. The band gap in HSE06 is 2.12 eV, and without phonons nothing is absorbed between the two.", "The transition across r²SCAN's least direct gap, at the zone-boundary point k = (0, 1, 0), is forbidden or nearly so: its Kane energy 2|p|²/m is under 0.01 eV. The first transition at that point whose mean Kane energy is 1 eV or more lies 1.72 eV higher.", "Direct absorption that is under 1 per μm, but can still matter in a thick piece, begins at the least direct gap of 2.27 eV.", "Some polarisation reaches 1 per μm at 2.77 eV, and at 3.12 eV all of them do, a spread of 0.34 eV. By axis, it is first reached at 2.77 eV along a, 2.83 eV along b and 3.12 eV along c.", "Up to 9 eV, the mean ε₂, smoothed, has peaks of 11 at 4.3 eV and 8.3 at 8.0 eV.", "The mean index rises by 0.1422 from 656 to 486 nm, for an Abbe number of 11.1, which doesn't count, since the crystal absorbs at or near those wavelengths.", "Sunlight (AM1.5G) offers 12.0 mA/cm² above the band gap of 2.12 eV, of which a film 500 nm thick on a mirror, with no reflection at its front, absorbs 3.9 by direct transitions. With only the radiative loss of a perfect absorber with that gap, a film's efficiency would be 6.5%."]}, "run_times": {"this_property": ["HSE06 single point with band energies (12 atoms, 81 k-points, bands at 4 k-points): 53 s on 16 vCPUs (AMD EPYC).", "r²SCAN single point with independent-particle optics, 2 runs (12 atoms, 80 k-points): 33 s (1 k-point for the optics, 41 empty bands) and 9.3 min (72 empty bands) on 4 vCPUs (AMD EPYC).", "Together these used 54 vCPU-minutes."]}}